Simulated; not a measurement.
{"material": "amorphous Ba₂Ga₂O₅ on 4H-SiC", "family": "amorphous insulators on GaN and silicon carbide", "design": {"channel": "4H-SiC", "host": "Ba", "guest": "Ga", "share": 0.5, "nitrogen": 0}, "what": "one cell of amorphous Ba₂Ga₂O₅", "formula": "Ba24Ga24O60", "method": "Quenched from the melt with the learned potential PET-MAD, which also gave the vibrations, and relaxed with its cell in r²SCAN (our DFT code). The gap with vibrations is from one snapshot, so its difference from the gap at rest is noisy. A gap is at Γ. It passes over one filled level for every 20 anions, and up to as many empty ones that are spread over fewer than ten atoms. The optical permittivity is from r²SCAN in VASP.", "check_against_measurements": {"summary": "Barriers for holes were compared with 18 photoemission values from three groups, mostly of simple oxides on GaN. A change of insulator within one group's values was 0.63 eV off, against 1.03 eV for predicting no change, but among the metal oxides alone it was hardly better than predicting no change. Barriers for electrons failed the same check (1.6 eV off, no better than no change), and oxynitrides, the interface's own dipole and the other properties are unchecked.", "properties": {"barrier for holes": {"bar": "missed, with an error in a change of 0.63 eV, where 0.5 was allowed and predicting no change gives 1.03", "least_change_taken_as_resolved": "0.65 eV"}}, "failed": {"barrier for electrons": "an error in a change of 1.63 eV, against a bar of 0.50 and 1.60 for predicting no change"}}, "known_limit": "Against 12 measured cases on GaN and SiC, ten of this method's conduction edges were within about 0.8 eV, as often high as low. MgO's was about 3 eV too low, and that of an oxide of Al and Ti 1.5 eV too high. So a change in the barrier for electrons between insulators was no better than predicting none.", "caveats": ["By our own rule, a cell is partly crystallised if its cations' strongest Bragg peak is over half a perfect crystal's. Glassy ones have 0.15 to 0.4 of it, and some lie between.", "The hybrid's gaps of these glasses can miss those of real films by about 2 eV either way. Silica's is 9.9 eV against a measured 8.9 (Afanas'ev and Stesmans, 2000), and MgO's barriers on GaN are 2.3 eV for holes and 0.1 for electrons, against a measured 1.2 and 2.8 (Supardan and colleagues, 2019)."], "quench_ps": 14.4, "partly_crystallised": false, "density_g_cm3": 4.971, "optical_permittivity_zz": 3.214, "gap_ev": {"r2scan": 2.655, "hse06": 3.598, "dielectric_dependent_pbe0": 4.851, "dielectric_dependent_pbe0_with_vibrations": 4.721}, "cations": {"Ba": {"anions_around": 5.792, "median_bond_angstrom": 2.722}, "Ga": {"anions_around": 4.083, "median_bond_angstrom": 1.859}}, "largest_force_left_ev_angstrom": 0.036, "structure_from_learned_potential": {"lattice_angstrom": [[12.618, 0.0, 0.0], [0.0, 12.618, 0.0], [0.0, 0.0, 12.618]], "sites_fractional": [["O", 0.6658, 0.0458, 0.5567], ["O", 0.2599, 0.406, 0.0306], ["O", 0.4416, 0.305, 0.1642], ["Ga", 0.4686, 0.1486, 0.7757], ["O", 0.4541, 0.7131, 0.9866], ["O", 0.9544, 0.9024, 0.0525], ["Ga", 0.5199, 0.9892, 0.2142], ["Ga", 0.2724, 0.7055, 0.4399], ["Ba", 0.6497, 0.3684, 0.6258], ["O", 0.0667, 0.2007, 0.609], ["Ba", 0.8861, 0.5407, 0.5272], ["O", 0.6749, 0.6315, 0.0042], ["O", 0.8851, 0.2025, 0.9453], ["Ga", 0.361, 0.3824, 0.6892], ["Ga", 0.7528, 0.1989, 0.8609], ["O", 0.8006, 0.7652, 0.1298], ["Ba", 0.0795, 0.6923, 0.9716], ["Ga", 0.2078, 0.578, 0.2891], ["O", 0.0528, 0.4475, 0.6187], ["O", 0.3255, 0.5005, 0.2387], ["Ba", 0.1745, 0.3089, 0.2511], ["Ba", 0.4518, 0.686, 0.1977], ["Ba", 0.6195, 0.3989, 0.2698], ["Ga", 0.7064, 0.0372, 0.0544], ["O", 0.058, 0.2979, 0.4251], ["O", 0.8705, 0.5462, 0.1562], ["Ba", 0.2695, 0.0358, 0.0025], ["O", 0.842, 0.4016, 0.3348], ["O", 0.3312, 0.2014, 0.3486], ["O", 0.3974, 0.0633, 0.6845], ["Ba", 0.5404, 0.6428, 0.6542], ["O", 0.4236, 0.7705, 0.7697], ["O", 0.0308, 0.7227, 0.1729], ["O", 0.4655, 0.2838, 0.7082], ["Ga", 0.3423, 0.7329, 0.8877], ["O", 0.3987, 0.5029, 0.6237], ["Ba", 0.2036, 0.5774, 0.6559], ["O", 0.161, 0.1446, 0.1454], ["O", 0.7326, 0.5568, 0.6473], ["Ba", 0.005, 0.8406, 0.4545], ["O", 0.6128, 0.1287, 0.7889], ["O", 0.25, 0.721, 0.2923], ["O", 0.6863, 0.9092, 0.7209], ["Ga", 0.8342, 0.8235, 0.9922], ["Ba", 0.955, 0.0069, 0.8659], ["Ba", 0.7338, 0.7613, 0.3483], ["Ba", 0.3124, 0.8883, 0.6571], ["O", 0.9171, 0.6637, 0.3664], ["O", 0.247, 0.8367, 0.9204], ["O", 0.7394, 0.3366, 0.8196], ["Ga", 0.7004, 0.0554, 0.6993], ["O", 0.5532, 0.1141, 0.2896], ["Ba", 0.9885, 0.0779, 0.2079], ["Ga", 0.8668, 0.4019, 0.1905], ["O", 0.2601, 0.6106, 0.8682], ["O", 0.1904, 0.767, 0.5416], ["Ga", 0.4796, 0.8431, 0.4349], ["Ga", 0.1194, 0.3373, 0.5567], ["O", 0.3891, 0.9487, 0.4686], ["O", 0.6831, 0.1703, 0.99], ["Ga", 0.7419, 0.6258, 0.131], ["Ga", 0.5368, 0.592, 0.9648], ["Ba", 0.2309, 0.1788, 0.7414], ["Ba", 0.3802, 0.4164, 0.4327], ["O", 0.8184, 0.872, 0.5065], ["O", 0.0921, 0.0319, 0.4222], ["O", 0.0863, 0.5141, 0.2453], ["O", 0.4172, 0.7114, 0.4529], ["O", 0.4002, 0.157, 0.9007], ["Ga", 0.976, 0.6094, 0.2468], ["O", 0.3896, 0.0471, 0.177], ["Ba", 0.9364, 0.312, 0.7354], ["Ga", 0.6967, 0.8941, 0.5764], ["O", 0.7568, 0.9415, 0.9541], ["O", 0.5988, 0.8095, 0.5126], ["Ga", 0.9326, 0.8272, 0.1772], ["O", 0.0745, 0.4765, 0.9033], ["O", 0.7482, 0.3528, 0.1159], ["O", 0.2631, 0.3269, 0.5787], ["Ga", 0.8974, 0.3061, 0.4274], ["Ga", 0.2194, 0.4735, 0.904], ["O", 0.8463, 0.3413, 0.5559], ["O", 0.4896, 0.4987, 0.0709], ["Ba", 0.7467, 0.051, 0.3643], ["O", 0.2252, 0.5631, 0.4369], ["Ga", 0.3714, 0.4288, 0.1179], ["O", 0.5581, 0.3352, 0.4476], ["O", 0.8198, 0.1202, 0.7511], ["O", 0.2642, 0.383, 0.7967], ["O", 0.5284, 0.8659, 0.2947], ["O", 0.5912, 0.9602, 0.0931], ["Ba", 0.5394, 0.325, 0.9427], ["Ba", 0.0802, 0.2794, 0.9924], ["Ga", 0.8133, 0.2287, 0.0731], ["Ba", 0.5624, 0.8873, 0.8878], ["O", 0.6495, 0.6083, 0.2407], ["Ba", 0.7764, 0.5502, 0.8459], ["O", 0.7924, 0.1028, 0.1537], ["Ga", 0.0356, 0.1484, 0.4763], ["O", 0.8894, 0.7323, 0.8997], ["O", 0.1148, 0.1147, 0.8797], ["O", 0.9034, 0.1612, 0.4086], ["Ga", 0.4245, 0.181, 0.2396], ["Ba", 0.2585, 0.9902, 0.3231], ["O", 0.8976, 0.9058, 0.2906], ["Ba", 0.4745, 0.1433, 0.5029], ["O", 0.5621, 0.5258, 0.8413], ["O", 0.9472, 0.2865, 0.1527]]}, "structure_after_r2scan": {"lattice_angstrom": [[12.664, 0.077, -0.269], [0.077, 12.003, 0.2], [-0.269, 0.2, 13.038]], "sites_fractional": [["O", 0.6934, 0.0227, 0.5577], ["O", 0.2445, 0.4093, 0.0276], ["O", 0.4321, 0.2956, 0.1425], ["Ga", 0.4757, 0.1446, 0.7563], ["O", 0.4427, 0.7267, 0.9615], ["O", 0.9379, 0.9076, 0.0724], ["Ga", 0.5269, 0.9894, 0.2136], ["Ga", 0.2784, 0.7061, 0.4162], ["Ba", 0.6636, 0.3751, 0.6193], ["O", 0.0898, 0.2092, 0.6104], ["Ba", 0.8938, 0.5818, 0.576], ["O", 0.6657, 0.6455, 0.0081], ["O", 0.8849, 0.1932, 0.9469], ["Ga", 0.3852, 0.3972, 0.6874], ["Ga", 0.7567, 0.1884, 0.8534], ["O", 0.7837, 0.7701, 0.141], ["Ba", 0.0818, 0.6991, 0.0268], ["Ga", 0.2098, 0.5861, 0.2676], ["O", 0.0699, 0.4712, 0.6202], ["O", 0.3255, 0.5021, 0.2254], ["Ba", 0.1746, 0.3143, 0.2604], ["Ba", 0.4519, 0.6941, 0.1849], ["Ba", 0.6131, 0.3736, 0.2575], ["Ga", 0.7019, 0.0363, 0.0534], ["O", 0.0651, 0.3151, 0.4305], ["O", 0.8658, 0.5533, 0.1644], ["Ba", 0.2754, 0.0268, 0.0088], ["O", 0.8229, 0.3682, 0.3195], ["O", 0.3373, 0.2125, 0.3427], ["O", 0.3912, 0.0831, 0.6601], ["Ba", 0.5476, 0.6699, 0.6853], ["O", 0.3433, 0.7761, 0.7545], ["O", 0.0164, 0.7496, 0.2264], ["O", 0.4897, 0.292, 0.7092], ["Ga", 0.3089, 0.7379, 0.8869], ["O", 0.4206, 0.5252, 0.6225], ["Ba", 0.2265, 0.6043, 0.6596], ["O", 0.158, 0.1287, 0.1661], ["O", 0.7265, 0.5668, 0.6718], ["Ba", 0.0051, 0.8283, 0.4414], ["O", 0.617, 0.1064, 0.7771], ["O", 0.253, 0.7356, 0.2707], ["O", 0.6801, 0.8764, 0.7184], ["Ga", 0.8239, 0.8165, 0.0054], ["Ba", 0.9612, 0.9921, 0.8842], ["Ba", 0.7274, 0.7336, 0.3606], ["Ba", 0.2793, 0.9258, 0.6194], ["O", 0.9131, 0.6288, 0.3838], ["O", 0.2281, 0.8279, 0.9647], ["O", 0.7514, 0.3316, 0.8052], ["Ga", 0.7092, 0.0291, 0.7002], ["O", 0.5552, 0.124, 0.28], ["Ba", 0.9778, 0.0893, 0.2261], ["Ga", 0.8571, 0.3999, 0.1868], ["O", 0.2189, 0.612, 0.8761], ["O", 0.2014, 0.7705, 0.5119], ["Ga", 0.4873, 0.8331, 0.4264], ["Ga", 0.1323, 0.3582, 0.5584], ["O", 0.3933, 0.9403, 0.4552], ["O", 0.6808, 0.1713, 0.9753], ["Ga", 0.7294, 0.624, 0.1346], ["Ga", 0.5299, 0.6014, 0.9622], ["Ba", 0.2342, 0.2047, 0.7652], ["Ba", 0.401, 0.4509, 0.437], ["O", 0.8345, 0.806, 0.5363], ["O", 0.1062, 0.0314, 0.4351], ["O", 0.0864, 0.5298, 0.2155], ["O", 0.4238, 0.6943, 0.4156], ["O", 0.4153, 0.1208, 0.8805], ["Ga", 0.9707, 0.6076, 0.2625], ["O", 0.3881, 0.036, 0.1845], ["Ba", 0.9507, 0.3058, 0.7313], ["Ga", 0.7127, 0.8628, 0.5803], ["O", 0.7447, 0.9366, 0.956], ["O", 0.6035, 0.7935, 0.5101], ["Ga", 0.9037, 0.8419, 0.1958], ["O", 0.1051, 0.3846, 0.8461], ["O", 0.7446, 0.3654, 0.0957], ["O", 0.2772, 0.3529, 0.5878], ["Ga", 0.9036, 0.323, 0.4325], ["Ga", 0.2228, 0.4587, 0.8902], ["O", 0.8584, 0.3696, 0.552], ["O", 0.4775, 0.5048, 0.0613], ["Ba", 0.7426, 0.074, 0.3704], ["O", 0.2216, 0.5621, 0.4092], ["Ga", 0.3628, 0.4301, 0.1077], ["O", 0.5657, 0.3321, 0.4413], ["O", 0.8253, 0.0978, 0.7581], ["O", 0.331, 0.3986, 0.816], ["O", 0.5468, 0.8632, 0.2969], ["O", 0.5813, 0.9661, 0.0893], ["Ba", 0.5251, 0.325, 0.9305], ["Ba", 0.0785, 0.2634, 0.005], ["Ga", 0.8081, 0.2324, 0.0602], ["Ba", 0.5465, 0.912, 0.8894], ["O", 0.6385, 0.5954, 0.2356], ["Ba", 0.7699, 0.5412, 0.8637], ["O", 0.7837, 0.108, 0.1504], ["Ga", 0.0501, 0.1552, 0.484], ["O", 0.8982, 0.7245, 0.9306], ["O", 0.1225, 0.1042, 0.888], ["O", 0.9133, 0.1664, 0.4272], ["Ga", 0.4164, 0.1796, 0.2348], ["Ba", 0.2464, 0.9768, 0.3085], ["O", 0.8649, 0.9153, 0.3075], ["Ba", 0.4761, 0.1444, 0.4909], ["O", 0.5631, 0.5311, 0.8482], ["O", 0.9431, 0.2884, 0.1462]]}, "run_times": ["r²SCAN and HSE06 on the channel's crystal in our DFT code (8 atoms): 8 s on 16 vCPUs (Intel Xeon).", "melt, quench and vibrations of the glass with PET-MAD, 6 runs (108 atoms): 1,733 to 1,853 s each on 4 vCPUs (AMD EPYC).", "r²SCAN relaxation of the glass in our DFT code, 6 runs (108 atoms): 305 to 753 s each on 16 vCPUs (AMD EPYC, Intel Xeon).", "levels of the glass in our DFT code, once with HSE06 and twice with dielectric-dependent PBE0, 6 runs (108 atoms): 420 to 962 s each on 16 vCPUs (AMD EPYC, Intel Xeon).", "melt and quench of the insulator on the channel with PET-MAD, 10 runs (279 atoms): 776 to 3,261 s each on 16 vCPUs (AMD EPYC, Intel Xeon).", "r²SCAN relaxation of the stack in our DFT code, 10 runs (375 atoms): 189 to 953 s each on 16 vCPUs (AMD EPYC, Intel Xeon)."]}